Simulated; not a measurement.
{"formula": "C14H21NO3Si", "space_group": "P-1", "property": "effective masses", "method": {"name": "r²SCAN+rVV10 without spin–orbit coupling or phonons, as the bare bands' conductivity masses, averaged over each edge's carriers at 300 K", "program": "The DFT code and BoltzTraP2 26.3.1"}, "notes": ["A carrier's mass is the harmonic mean over directions.", "The distance to the next band is the least at one k-point, among the states within 0.1 eV of the edge.", "A density-of-states mass gives the effective density of states at 300 K, and can lie under the conductivity mass where a band isn't parabolic.", "Values are capped at 50 mₑ. A heavier mass is only rough, and the interpolation's noise can make it far too light.", "Coordinates of k are in the reciprocal axes of the conventional cell.", "The remaining notes are on the crystal's structure and ground state.", "In a crystal of molecules, the gap in r²SCAN+rVV10 was typically 35 to 45% narrower than by G₀W₀ in our tests."], "caution": "Some of these results are doubtful; see the notes after them.", "structure": {"cell": {"a": 6.944, "b": 7.907, "c": 14.865, "alpha": 97.1, "beta": 96.26, "gamma": 112.82}, "sites": [["N", "2i", 0.1733, 0.1462, 0.4448], ["H", "2i", 0.0543, 0.6742, 0.2533], ["H", "2i", 0.099, 0.6947, 0.6215], ["H", "2i", 0.0759, 0.2994, 0.2585], ["H", "2i", 0.1074, 0.8812, 0.0597], ["H", "2i", 0.1167, 0.9463, 0.179], ["H", "2i", 0.1343, 0.2877, 0.106], ["H", "2i", 0.187, 0.4846, 0.8999], ["H", "2i", 0.2015, 0.7007, 0.8743], ["H", "2i", 0.1271, 0.687, 0.4403], ["H", "2i", 0.2124, 0.3968, 0.5923], ["H", "2i", 0.3023, 0.5676, 0.8044], ["H", "2i", 0.31, 0.091, 0.1225], ["H", "2i", 0.3332, 0.0227, 0.9361], ["H", "2i", 0.3249, 0.2334, 0.9137], ["H", "2i", 0.3564, 0.4558, 0.0635], ["H", "2i", 0.3166, 0.1035, 0.7145], ["H", "2i", 0.369, 0.9058, 0.7292], ["H", "2i", 0.4607, 0.9199, 0.3235], ["H", "2i", 0.4614, 0.4153, 0.2965], ["H", "2i", 0.4525, 0.8709, 0.5551], ["H", "2i", 0.4801, 0.7638, -0.0017], ["Si", "2i", 0.3907, 0.8241, 0.1544], ["C", "2i", 0.043, 0.5403, 0.2166], ["C", "2i", 0.0706, 0.4294, 0.2918], ["C", "2i", 0.1762, 0.5592, 0.8437], ["C", "2i", 0.2136, 0.9457, 0.1258], ["C", "2i", 0.2166, 0.5756, 0.1578], ["C", "2i", 0.2362, 0.4332, 0.1071], ["C", "2i", 0.2726, 0.5404, 0.36], ["C", "2i", 0.2719, 0.6697, 0.4331], ["C", "2i", 0.3557, 0.3764, 0.5858], ["C", "2i", 0.362, 0.2501, 0.5137], ["C", "2i", 0.432, 0.1674, 0.9326], ["C", "2i", 0.4427, 0.0562, 0.7307], ["C", "2i", 0.4598, 0.518, 0.3516], ["C", "2i", 0.4531, 0.7739, 0.4971], ["O", "2i", 0.0096, 0.1684, 0.4554], ["O", "2i", 0.1088, 0.6122, 0.6633], ["O", "2i", 0.1828, 0.0426, 0.3787]], "relaxed_in": "r²SCAN+rVV10", "starting_structure": "a measured one from the Crystallography Open Database"}, "values": {"electron_mass_mₑ": 11, "electron_masses_by_direction_mₑ": {"at 2° from [110]": 4.2, "at 10° from [1−10]": 34, "normal to the ab plane": "over 50"}, "electron_density_of_states_mass_mₑ": 8.4, "effective_density_of_conduction_states_at_300_K_per_cm3": 6.2e+20, "conduction_bottom_at": "zone-boundary point k = (0.5, 0, −0.5)", "distance_to_the_next_conduction_band_eV": 0.07, "hole_mass_mₑ": 11, "hole_masses_by_direction_mₑ": {"at 12° from a": 6.6, "at 11° from the normal to the ac plane": 13, "at 2° from c": 28}, "hole_density_of_states_mass_mₑ": 8.7, "effective_density_of_valence_states_at_300_K_per_cm3": 6.5e+20, "valence_top_at": "near k = (0.1, 0.21, 0.17)", "distance_to_the_next_valence_band_eV": 0.03}, "ground_state": {"method": "r²SCAN+rVV10", "program": "dft", "energy_above_hull_meV_per_atom": 315, "magnetic_order": "none"}, "notes_on_the_results": {"notes": ["Electrons, whose edge lies at the zone-boundary point k = (0.5, 0, −0.5): 4.17 mₑ at 2° from [110], 33.9 at 10° from [1−10] and over 24000 normal to the ab plane, with a harmonic mean of 11.1. Their density-of-states mass, with all bands and valleys, is 8.44 mₑ. At the edge's own wavevector, the next band lies 0.34 eV higher. Among the states within 0.1 eV of the edge, that vertical distance falls to about 0.07 eV.", "HSE06 puts the valence top at zone-boundary point k = (0, 0, 0.5), so the holes' masses may differ from these.", "The remaining notes are on the crystal's structure and ground state.", "Its volume ends 7% smaller than in the measured structure from which it began. The calculation leaves out thermal and zero-point expansion."], "on_the_method": {"known_error": "We have no test on crystals of molecules or on bands as narrow as its electrons' and holes', whose masses depend strongly on the functional, and whose real carriers often hop as small polarons."}}, "run_times": {"this_property": ["r²SCAN+rVV10 single point with band energies, 5 runs (80 atoms, 18 k-points): from 6 s (bands at 2 k-points) to 2.0 min (bands at 320 k-points) on 16 vCPUs, summing to 5.4 min.", "BoltzTraP2, band interpolation and Boltzmann transport (80 atoms, 8 bands, 292 irreducible k-points): 3 s on 4 vCPUs (AMD EPYC).", "Together these used 87 vCPU-minutes."]}}